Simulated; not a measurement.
{"formula": "ScTaO4", "space_group": "Pnc2", "property": "point defect", "of": {"defect": "Ta on Sc's site"}, "method": {"name": "HSE06 supercell at one k-point, with the atoms held where r²SCAN left them after a search in PBEsol, and corrected for its size", "program": "VASP 6.6.1, with our DFT code for the band gap and the permittivities, and pydefect 0.10.1 for the correction"}, "notes": ["Charges from +2 to −2 were calculated, in a supercell of 96 atoms whose images lie 11.1 Å apart. There, at one mean-value k-point, away from Γ, VASP relaxed 19 defect structures with PBEsol, and then, with r²SCAN, the best at each charge that the defect held. A relaxation stops, often at its first step in the second functional, once it is predicted to gain under 4 meV more in the first or 8 meV in the second, and that gain is counted. One that runs out of steps may have up to 50 meV left. The size correction (after Kumagai and Oba) uses a static permittivity of 21 to 27 by axis.", "Each charge's spin was chosen at a k-point that splits degenerate levels, and in PBEsol unless another came close there, so a higher one may be the true one. Only the nearest neighbours are listed, so longer bonds may be left out.", "The remaining notes are on the crystal's structure and ground state.", "In a wide-gap oxide of Ti, V, Nb, Ta, Mo or W, the gap in r²SCAN is typically 0 to 15% below the measured edge of absorption, by our tests."], "caution": "Some of these results are doubtful; see the notes after them.", "structure": {"cell": {"a": 5.141, "b": 4.781, "c": 5.686}, "sites": [["Sc", "2a", 0, 0, 0], ["Ta", "2b", 0.5, 0, 0.354], ["O", "4c", 0.1862, 0.212, 0.2857], ["O", "4c", 0.342, 0.738, 0.5638]], "relaxed_in": "r²SCAN", "starting_structure": "a calculated one from the Alexandria database"}, "values": {"host_band_gap_eV": 5.24, "stable_charges": [2, 1, 0, -1, -2], "transition_levels": [{"charges": "+2/+1", "above_valence_band_eV": 4.47, "below_conduction_band_eV": 0.77}, {"charges": "+1/0", "above_valence_band_eV": 4.84, "below_conduction_band_eV": 0.4}, {"charges": "0/-1", "above_valence_band_eV": 4.85, "below_conduction_band_eV": 0.39}, {"charges": "-1/-2", "above_valence_band_eV": 5.03, "below_conduction_band_eV": 0.21}]}, "ground_state": {"method": "r²SCAN", "program": "our DFT code", "energy_above_hull_meV_per_atom": 17, "magnetic_order": "none"}, "notes_on_the_results": {"notes": ["VASP then ran HSE06 on six of the defect's structures and on the perfect cell, with the atoms held. Those are the states that were stable in r²SCAN or might become so, with any other spin that lay lowest in PBEsol but that neither of the two could hold, and the hybrid hasn't tested any other charge. The valence-band top is the perfect cell's highest level, moved by r²SCAN's step from its k-point to the true top, and the gap of 5.2 eV is HSE06's by our DFT code. These values leave out spin–orbit coupling, which narrows the ground state's gap by 0.02 eV.", "As the Fermi level rises through the gap, the defect's charge goes from +2 to +1, then 0, then −1, then −2. (+2/+1) lies 4.47 eV above the valence-band top and 0.77 eV below the conduction-band bottom. (+1/0) lies 4.84 eV above the valence-band top and 0.40 eV below the conduction-band bottom. (0/−1) lies 4.85 eV above the valence-band top and 0.39 eV below the conduction-band bottom. (−1/−2) lies 5.03 eV above the valence-band top and 0.21 eV below the conduction-band bottom.", "Counting from the valence-band top, the study from r²SCAN's energies, in the same gap, has (+2/+1) at 4.31 eV; (+1/−1) unsettled at 4.87 eV; (−1/−2) at 4.91 eV. That study's energy at a charge of +1 isn't plain r²SCAN's, whose self-interaction tends to spread a carrier. The trapped electron's energy is taken from its orbital, as calculated in the same structure without that carrier.", "At a charge of +2, it has 6 O at 1.94 to 2.06 Å, where Sc had 6 O at 2.07 to 2.14 Å. At a charge of +1, with one unpaired electron and 76% of the atoms' spin on one Ta, it has 6 O at 1.95 to 2.09 Å, where Sc had 6 O at 2.07 to 2.14 Å. At a charge of 0, it has 6 O at 2.01 to 2.15 Å, where Sc had 6 O at 2.07 to 2.14 Å. At a charge of −1, with one unpaired electron and 75% of the atoms' spin on three Ta, it has 6 O at 2.03 to 2.20 Å, where Sc had 6 O at 2.07 to 2.14 Å, and lies 0.3 Å off the site. At a charge of −2, it has 6 O at 2.01 to 2.24 Å, where Sc had 6 O at 2.07 to 2.14 Å, and lies 0.3 Å off the site.", "At a charge of −2, HSE06 leaves a force of 0.7 eV/Å, net of any in the perfect cell, on an atom, so that state might gain up to some tenths of an eV by relaxing. With self-interaction taken out, the study in r²SCAN traps an electron 0.93 eV from the conduction-band bottom, at a charge of +1. Methods can differ by half an eV or more on such a carrier, even on one structure.", "Where Ta has a partly filled d or f shell, its levels are less sure, since its structures and spins come from semilocal functionals, and a hybrid too can misplace such a shell. That near the conduction-band bottom, and at so high a charge, (−1/−2) may not lie in the gap at all, given the error of the correction for the cell's size.", "The charges 0 and −1 are stable by 0.09 eV at most, which is within this method's error, so they may not all be stable. In the study in r²SCAN, the last electron at a charge of −2 is bound hardly more deeply, if at all, than one that traps itself in the perfect crystal, which gains 0.30 eV with its self-interaction avoided. So it may belong or pass to the host, and that charge may not be stable. In such a compound of Ta, HSE06's gap may be too wide as well as too narrow, and the levels' depths err with it.", "The remaining notes are on the crystal's structure and ground state.", "The crystal lies 17 meV per atom above another structure of this formula, one from the Materials Project in space group P2/c."], "on_the_method": {"known_error": "This sort of defect wasn't checked systematically, but donors' levels deeper than 0.1 eV were 0.3 eV from measured ones on average, and anion vacancies' 0.5 eV."}}, "run_times": {"this_property": ["Our DFT code, r²SCAN single point (12 atoms, 72 k-points): 10 s on 4 vCPUs (AMD EPYC).", "Our DFT code, HSE06 single point with band energies (12 atoms, 36 k-points, bands at 1 k-point): 24 s on 16 vCPUs (AMD EPYC).", "Our DFT code, r²SCAN single point with band energies (12 atoms, 128 k-points, bands at 4 k-points): 13 s on 4 vCPUs (AMD EPYC).", "Our DFT code, r²SCAN DFPT Γ-point phonons, permittivity and Born charges with their ground state (12 atoms, 72 k-points, further k-points of its own for the field's response): 25 s on 16 vCPUs (AMD EPYC).", "pydefect, finite-size charge corrections, 30 runs: 2 to 3 s each on 4 vCPUs, summing to 71 s.", "Its runs, timed or not, include those on the perfect crystal, and the semilocal search for the defect's structures."]}}